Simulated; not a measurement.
{"formula": "Tl2AgNpBr8", "space_group": "P2/m", "property": "Bader charges", "method": {"name": "r²SCAN+U (U = 1 eV on Np), with Bader's analysis of the density", "program": "our DFT code", "known_error": "In our tests on over 100 crystals, our DFT code's and VASP's mean charges of an element differed by 0.01 e in the median, and by about 0.3 e at most, in perchlorates, where our DFT code's match a calculation with all the electrons."}, "notes": ["Sites are numbered by element in the order of the structure's list, and are given only where an element's atoms differ by 0.05 e or more.", "A Bader charge is not an oxidation state: in a salt it's usually smaller, and in an alloy it also counts how the atoms share the space.", "Our own script averages the atoms' charges, and gives any maximum of the density on a bond between two like atoms of a non-metal or metalloid to those atoms.", "Electrons between the atoms, as in an electride, count as an atom's unless the density has a maximum there.", "The values leave out spin–orbit coupling.", "The remaining notes are on the crystal's structure and ground state.", "The ground state's moments on neptunium are the spins alone, without the orbital moments that spin–orbit coupling brings. The real moments on neptunium, and their order, may be quite different, or they may vanish.", "r²SCAN+U can choose the wrong magnetic order, or give one to a crystal that really has none."], "caution": "The crystal's structure or ground state is in some doubt; see the notes after the results.", "structure": {"cell": {"a": 6.866, "b": 8.51, "c": 7.317, "beta": 92.09}, "sites": [["Tl", "2i", 0, 0.2301, 0], ["Ag", "1g", 0.5, 0, 0.5], ["Np", "1h", 0.5, 0.5, 0.5], ["Br", "2m", 0.2865, 0, 0.2027], ["Br", "2n", 0.2814, 0.5, 0.1744], ["Br", "4o", 0.2638, 0.2637, 0.637]], "relaxed_in": "r²SCAN+U (U = 1 eV on Np)", "starting_structure": "a calculated one from the Alexandria database"}, "values": {"mean_charges_e": {"Tl": 0.75, "Ag": 0.64, "Np": 2.18, "Br": -0.54}, "charges_of_unlike_sites_e": {"Br1": -0.48, "Br2": -0.57, "Br3": -0.55}, "mean_basin_volumes_Å3": {"Tl": 31.1, "Ag": 19.6, "Np": 19.8, "Br": 39.5}}, "ground_state": {"method": "r²SCAN+U", "program": "our DFT code", "energy_above_hull_meV_per_atom": 81, "magnetic_order": "ferromagnetic", "kind_of_order_is_decided_in_this_method": false}, "notes_on_the_results": {"notes": ["The basins leave out 2% of the cell, where the density is under 0.001 electrons per bohr³.", "The remaining notes are on the crystal's structure and ground state.", "The magnetic order is undecided, since the lowest states are too close to rank with confidence.", "The ground state's Fermi level lies about 0.5 eV below a gap of about 0.7 eV, with 1 hole between them for every 12 atoms.", "The crystal comes out as a metal with its U, which suits insulators: a U favours moments, and an order of charges or orbitals that would open a gap can be missed."]}, "run_times": {"this_property": ["Our DFT code, r²SCAN+U single point with Bader charges (12 atoms, 216 k-points, spin-polarised): 2.8 min on 16 vCPUs (Intel Xeon)."]}}